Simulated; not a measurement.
{"formula": "Sr3Mn2MoO9", "space_group": "P-3m1", "property": "lattice thermal conductivity", "of": {"temperature_K": 300}, "method": {"name": "harmonic phonons by finite displacements in r²SCAN+U", "program": "Our DFT code for the forces and phonopy 4.13 for the interpolation, with our own scripts for the force constants and sums", "known_error": "In our tests of r²SCAN, 11 of 136 crystals with a measured structure had an imaginary mode, and in 7 crystals whose lowest mode was at 20i to 73i cm⁻¹, VASP's lay within 9 cm⁻¹ of it."}, "notes": ["The electrons are smeared by 0.15 eV, which weakens any anomaly that comes from the Fermi surface.", "r²SCAN can invent an imaginary mode in a magnetic metal: in our test it gave a stable ferromagnet (hcp Co) a large one, in two programs.", "The k-points can move a metal's low modes far: in our tests a denser mesh raised one by half in one metal, and made a large imaginary one real in another.", "The remaining notes are on the crystal's structure and ground state.", "r²SCAN+U can choose the wrong magnetic order, or give one to a crystal that really has none."], "caution": "Some of these results are doubtful; see the notes after them.", "values": {"conductivity_W_per_m_K": null}, "structure": {"cell": {"a": 5.556, "c": 6.843}, "sites": [["Sr", "1a", 0, 0, 0], ["Sr", "2d", "1/3", "2/3", 0.3154], ["Mn", "2d", "1/3", "2/3", 0.8415], ["Mo", "1b", 0, 0, 0.5], ["O", "3e", 0.5, 0, 0], ["O", "6i", 0.1621, 0.8379, 0.6606]], "relaxed_in": "r²SCAN+U (U = 1.7 eV on Mn and 2.7 eV on Mo)", "starting_structure": "a calculated one from the Alexandria database"}, "ground_state": {"method": "r²SCAN+U", "program": "our DFT code", "energy_above_hull_meV_per_atom": 9, "magnetic_order": "ferromagnetic", "kind_of_order_is_decided_in_this_method": false}, "notes_on_the_results": {"notes": ["No conductivity was calculated, since the Boltzmann equation needs every phonon to be real.", "The imaginary modes weren't calculated again with more k-points, although too few can make one where the bands are steep.", "There are imaginary modes at 2 of the 4 wavevectors that were calculated. The lowest calculated mode is 98i cm⁻¹ at A. It has 100% of its kinetic energy on O. O moves furthest. So the crystal, as calculated, would distort at 0 K, unless zero-point motion prevents it. Heat can make such a structure stable, which harmonic phonons can't show.", "The remaining notes are on the crystal's structure and ground state.", "The Mn ions lie on a symmetry axis and, by a rough count from the net moment, may have their d level partly filled, and no run started from a Jahn–Teller distortion that alternates from ion to ion. So r²SCAN+U could have missed a gap that needs such a distortion, or an order of the orbitals or charges.", "The crystal comes out as a metal with its U, which suits insulators: a U favours moments, and an order of charges or orbitals that would open a gap can be missed."]}, "run_times": {"this_property": ["Our DFT code, r²SCAN+U single point, 57 runs (spin-polarised): from 18 s (15 atoms, 288 k-points) to 4.6 min (30 atoms, 144 k-points) on 16 vCPUs, summing to 1.8 h.", "phonopy, phonon spectrum and thermal properties from given force constants (15 atoms): 2 s on 4 vCPUs (AMD EPYC).", "phonopy, phonon density of states from given force constants (15 atoms): 2 s on 4 vCPUs (AMD EPYC).", "Together these used 28 vCPU-hours."]}}